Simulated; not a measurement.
{"formula": "Ta2CoB2", "space_group": "P4/mbm", "property": "altermagnetism and spin splitting", "method": {"name": "r²SCAN", "program": "dft", "known_error": "Its classing of a given order agreed with a second analysis for all 137 antiferromagnets in our tests, so it is as sure as the calculated order and structure."}, "notes": ["In the calculated order, spins are opposed in all of the Co–Co pairs at 3.30 Å and in none at 4.11 Å. The real crystal's pattern can be another.", "The values leave out spin–orbit coupling.", "The remaining notes are on the crystal's structure and ground state.", "r²SCAN puts the magnetic metals Cr, Fe and Co too low in energy beside many of their compounds, so one that has been made can seem unstable, most of all where that element is among its competing phases.", "r²SCAN can give a metal moments that are too large, or that the real one lacks, and can choose the wrong order."], "caution": "The crystal's structure or ground state is in some doubt; see the notes after the results.", "structure": {"cell": {"a": 5.815, "c": 3.302}, "sites": [["Ta", "4g", 0.1813, 0.6813, 0], ["Co", "2b", 0, 0, 0.5], ["B", "4h", 0.3908, 0.8908, 0.5]], "relaxed_in": "r²SCAN", "starting_structure": "a calculated one from the Alexandria database"}, "values": {"is_altermagnet": false, "largest_spin_moment_within_a_sphere_μB": 1.62, "best_other_order_less_best_altermagnet_meV_per_magnetic_atom": -31}, "ground_state": {"method": "r²SCAN", "program": "dft", "energy_above_hull_meV_per_atom": 18, "magnetic_order": "antiferromagnetic", "kind_of_order_is_decided_in_this_method": false}, "notes_on_the_results": {"notes": ["It isn't an altermagnet, since a translation takes one spin's atoms to the other's, which makes the two spins' bands the same at every k-point. Of the orders that were searched, the best altermagnet lies 31 meV per Co higher. That compares the best order of each sort on the structure and k-points of the search's rougher runs, and so leaves out what each gains by relaxing.", "The remaining notes are on the crystal's structure and ground state.", "The magnetic order is undecided, since the lowest states are too close to rank with confidence."]}}